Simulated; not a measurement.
{"film": "amorphous HfSiO₄", "guest": "Re", "charge": "+2", "method": "Plane-wave PAW DFT in our DFT code, at Γ, in fixed periodic cells with one added atom of the guest. Many starts were proposed by a learned potential, and r²SCAN found every structure here, with a cutoff of 330 eV, coarse grids and a held total spin. Energies are single points at those structures, with a free spin and the program's search for lower electronic states, in r²SCAN, r²SCAN+rVV10 and PBEsol at 570 eV, and in HSE06 and DD-PBE0 at 510 eV. (The cutoffs are smooth, and the program's warnings quote their upper ends, 10% higher.) Another method may prefer another site, spin or path than r²SCAN's. DD-PBE0 is PBE0 with 1/ε∞ of exact exchange, here 0.33. A full shell with a wide gap was tested for a magnetic state only in r²SCAN. There is no spin–orbit coupling, and no thermal or zero-point term. A cell's highest filled and lowest empty Kohn–Sham levels are given where they lie at the guest, shifted for its images, which can put them outside the gap.", "cells": "The film is modelled by 6 periodic cells, with no surface, which were chosen from 8 for a low energy, a wide gap and few dangling bonds. First the learned potential PET-MAD-S 1.6 quenched them from the melt at a median rate of about 70 K/ps, with springs to keep hot anions from pairing. r²SCAN, in an earlier build of our DFT code, then aged each by keeping whichever of over 100 local disturbances lowered it, and r²SCAN+rVV10 relaxed it to zero stress. This record uses 3 of them.", "check_against_measurements": "This film and charge haven't been checked. In the method's main check, which it missed, singly charged ions' barriers in SiO₂ and As₂Se₃ were about a quarter too low. Six looser comparisons were from 56% too low to 31% too high, and four disputed or doubtful measurements were missed by factors of 2 to 9.", "known_errors": "Cells' barriers scatter by a median 21% of their mean. A missed chain leaves a barrier too high, and a missed site too low. Searched twice as hard from another seed, 11 barriers under 2.8 eV moved by a mean of 7% (37% at worst). Higher ones are usually too high: 11 moved by a mean of 12% (39% at worst), mostly downwards. The RPA, at r²SCAN's structures, differed from 113 full shells' barriers by a mean of 4%, and VASP's r²SCAN from 14 barriers by 1%. In cells four times as large, 9 barriers at charge +1 moved by a mean of 1.4%, and 3 other saddles weren't found again. Real films have rarer and deeper traps, and other defects, than a few small cells do.", "film_alone": {"atoms_in_a_cell": {"Hf": 18, "O": 72, "Si": 18}, "density_g_per_cm3": 5.52, "r²SCAN_permittivity_at_Γ_as_a_median_of_three_cells": {"static": 8.7, "optical": 3.03}, "gap_at_Γ_eV": {"r²SCAN": 4.81, "r²SCAN+rVV10": 4.77, "PBEsol": 4.25, "HSE06": 5.96, "DD-PBE0": 7.52}}, "definitions": "A cell's barrier is the highest top on the lowest chain of hops found that takes the guest from its lowest site to a site at least 10 Å away, and counts from the lowest site. The search, in r²SCAN, pulled the guest from the low sites in many directions, ran elastic bands between some of them, converged the saddles that mattered, and relaxed to both sides of each. The other methods were run only at the first site and r²SCAN's one or two highest tops, so they can miss their own highest. It's that atom's own barrier, with no field and no other defect. The charge is the whole cell's, and the barrier has no correction for its images. The film's strain energy is that of its atoms as they stand, with the guest taken away, over the untouched film. Its lasting change compares the last site with the first, each emptied and relaxed. Two of the film's atoms count as bonded up to 0.33 Å over their covalent radii's sum, unless both are Si, Ge, B or P and they share two or more N, O or C neighbours. A bond is listed as broken or made only if their distance also changes by over 0.5 Å, and a metal's contacts with metals, Si or Ge aren't listed.", "this_charge's_mean_energy_over_the_stablest_at_mid-gap_eV": {"r²SCAN": 0.0, "HSE06": 0.0}, "mean_barrier_eV": {"r²SCAN": 2.72, "r²SCAN+rVV10": 2.67, "PBEsol": 2.39, "HSE06": 2.74, "DD-PBE0": 2.76}, "methods_spread_percent_of_r²SCAN's": 14, "methods_agree_on_the_cells'_order": true, "rates": {"about": "log₁₀ of the rate a second of such a move, from each method's mean barrier, with an assumed prefactor of 10¹³ a second, no field, and the film and the charge unchanged. An error of 0.2 eV is 1.5 powers of ten at 400 °C.", "100 °C": {"r²SCAN": -23.7, "r²SCAN+rVV10": -23.1, "PBEsol": -19.3, "HSE06": -24.0, "DD-PBE0": -24.3, "r²SCAN's_slowest_and_fastest_cells": [-34.8, -15.7]}, "400 °C": {"r²SCAN": -7.4, "r²SCAN+rVV10": -7.0, "PBEsol": -4.9, "HSE06": -7.5, "DD-PBE0": -7.7, "r²SCAN's_slowest_and_fastest_cells": [-13.5, -2.9]}}, "by_cell": {"cell 1": {"search": "13 paths that a learned potential proposed, 365 pulls (6 of them drawing together atoms of the film that had lost a bond) and 10 bands met 208 sites and 46 converged saddles, in 13,644 force calls, of which the last 7,618 gained little or nothing.", "barrier_eV": {"r²SCAN": 3.54, "r²SCAN+rVV10": 3.46, "PBEsol": 3.14, "HSE06": 3.65, "DD-PBE0": 3.71}, "r²SCAN": {"lowest_site": {"film's_bonds_changed": {"broken": {"Hf–O": 4, "Si–O": 2}, "made": {"Hf–O": 4}}, "neighbours_Å": "O 1.96, O 1.96, O 2.13, O 2.16, Si 2.42", "guest's_Bader_charge_e": 1.34, "cell's_moment_μB": 3.0, "guest's_Hirshfeld_moment_μB": 2.36, "highest_filled_level": {"over_the_film's_valence_edge_eV": 1.24, "share_on_the_guest": 0.59}, "lowest_empty_level": {"over_the_film's_valence_edge_eV": 3.16, "share_on_the_guest": 0.66}, "film's_strain_energy_eV": 8.32, "atoms_within_3.6_Å_of_the_guest_xyz": "O 0.22 1.76 -0.83; O -1.33 0.81 1.18; O 1.45 -1.04 -1.18; O -0.03 -2.09 0.54; Si 1.45 0.02 1.94; O 2.52 -1.19 1.47; O -2.95 -1.14 -0.72; Si -1.59 2.28 1.81; Si -0.14 3.32 -0.55; Hf 2.05 -2.68 0.00; O 0.66 -0.37 3.29; Si 2.67 -0.34 -2.06; O -0.41 -0.55 -3.34; O 2.37 1.33 2.20; Si -1.15 -3.12 1.22"}, "highest_top": {"distance_from_the_lowest_site_Å": 6.0, "film's_bonds_changed_since_then": {"broken": {"Hf–O": 3}, "made": {"Hf–O": 5, "Si–O": 1}}, "neighbours_Å": "O 2.06, O 2.08, O 2.17, O 2.21, O 2.56, O 2.67, Hf 2.73", "guest's_Bader_charge_e": 1.25, "cell's_moment_μB": 3.0, "guest's_Hirshfeld_moment_μB": 2.09, "highest_filled_level": {"over_the_film's_valence_edge_eV": 1.52, "share_on_the_guest": 0.5}, "lowest_empty_level": {"over_the_film's_valence_edge_eV": 2.58, "share_on_the_guest": 0.6}, "film's_strain_energy_eV": 2.88, "atoms_within_3.6_Å_of_the_guest_xyz": "O 0.48 -1.50 -1.33; O 1.87 0.76 -0.49; O -1.89 -0.29 -1.03; O -1.30 0.15 1.78; O 0.31 2.22 1.23; O -0.05 1.63 -2.11; Hf 0.58 0.48 2.63; O 1.12 -1.37 2.23; Hf 1.04 0.00 -2.68; Hf 0.98 2.77 -0.63; Hf -1.36 -2.55 -0.91; O -1.74 -2.32 1.07; Hf -2.10 1.70 -1.54; Si -2.40 -1.10 1.86; O 2.92 -1.78 0.17"}, "hops": [{"top_eV": 2.98, "neighbours_at_the_top_Å": "O 2.01, O 2.09, O 2.11, O 2.25, O 2.36", "next_site_eV": 1.82, "neighbours_there_Å": "O 2.01, O 2.03, O 2.14, O 2.27, O 2.64", "guest_moves_Å": 2.9, "film's_largest_move_Å": 1.6, "lesser_sites_passed": 4}, {"top_eV": 3.23, "neighbours_at_the_top_Å": "O 2.03, O 2.09, O 2.18, O 2.46, Hf 2.85", "next_site_eV": 1.62, "neighbours_there_Å": "O 2.01, O 2.08, O 2.13, O 2.17", "guest_moves_Å": 3.5, "film's_largest_move_Å": 0.9, "lesser_sites_passed": 3}, {"top_eV": 3.08, "neighbours_at_the_top_Å": "O 2.10, O 2.17, O 2.17, O 2.33, O 2.63", "next_site_eV": 1.59, "neighbours_there_Å": "O 2.02, O 2.02, O 2.13, O 2.26, O 2.65", "guest_moves_Å": 3.5, "film's_largest_move_Å": 0.5, "lesser_sites_passed": 2}, {"top_eV": 3.26, "top_is": "the highest point of a pull or a band, as no saddle converged", "neighbours_at_the_top_Å": "O 2.05, O 2.06, O 2.20, O 2.23", "next_site_eV": 1.72, "neighbours_there_Å": "O 1.93, O 2.05, O 2.06, O 2.08, O 2.73", "guest_moves_Å": 2.9, "film's_largest_move_Å": 0.6, "lesser_sites_passed": 1}, {"top_eV": 3.54, "neighbours_at_the_top_Å": "O 2.06, O 2.08, O 2.17, O 2.21, O 2.56, O 2.67, Hf 2.73", "next_site_eV": 2.16, "neighbours_there_Å": "O 2.00, O 2.00, O 2.06, O 2.10, Hf 2.66", "guest_moves_Å": 2.6, "film's_largest_move_Å": 0.6, "lesser_sites_passed": 3}, {"top_eV": 3.26, "neighbours_at_the_top_Å": "O 2.03, O 2.06, O 2.11, O 2.28, O 2.40, Hf 2.65", "next_site_eV": 0.0, "neighbours_there_Å": "O 1.96, O 1.96, O 2.13, O 2.16, Si 2.42", "guest_moves_Å": 6.4, "film's_largest_move_Å": 1.4, "lesser_sites_passed": 6}], "film's_bonds_changed_at_the_end": "none", "lasting_change_in_the_film_eV": 0.0}}, "cell 2": {"search": "15 paths that a learned potential proposed, 200 pulls and 9 bands met 132 sites and 35 converged saddles, in 8,912 force calls, of which the last 3,950 gained little or nothing.", "barrier_eV": {"r²SCAN": 2.49, "r²SCAN+rVV10": 2.47, "PBEsol": 2.26, "HSE06": 2.41, "DD-PBE0": 2.44}, "r²SCAN": {"lowest_site": {"film's_bonds_changed": {"broken": {"Hf–O": 1}}, "neighbours_Å": "O 2.04, O 2.04, O 2.12, O 2.22", "guest's_Bader_charge_e": 1.31, "cell's_moment_μB": 3.0, "guest's_Hirshfeld_moment_μB": 2.56, "highest_filled_level": {"over_the_film's_valence_edge_eV": 1.6, "share_on_the_guest": 0.73}, "lowest_empty_level": {"over_the_film's_valence_edge_eV": 3.4, "share_on_the_guest": 0.6}, "film's_strain_energy_eV": 3.1, "atoms_within_3.6_Å_of_the_guest_xyz": "O -1.21 1.42 -0.82; O -1.75 -0.70 0.78; O 1.59 0.85 -1.11; O 1.42 -1.31 1.11; O -0.18 0.39 -3.07; Si -1.44 1.25 -2.45; Hf -3.12 0.78 -0.10; Si 2.77 1.63 -0.25; O 3.10 0.72 1.05; Si 0.89 -2.81 1.62; O -1.49 -2.68 -1.49; Si 3.04 -0.84 1.40; O -2.62 0.12 -2.44; Hf -1.01 -1.58 -3.06"}, "highest_top": {"distance_from_the_lowest_site_Å": 5.6, "film's_bonds_changed_since_then": {"made": {"Hf–O": 1}}, "neighbours_Å": "O 1.99, O 2.04, O 2.29, O 2.33", "guest's_Bader_charge_e": 1.27, "cell's_moment_μB": 3.0, "guest's_Hirshfeld_moment_μB": 2.53, "highest_filled_level": {"over_the_film's_valence_edge_eV": 1.25, "share_on_the_guest": 0.61}, "lowest_empty_level": {"over_the_film's_valence_edge_eV": 2.96, "share_on_the_guest": 0.71}, "film's_strain_energy_eV": 2.49, "atoms_within_3.6_Å_of_the_guest_xyz": "O -1.31 0.86 -1.23; O 1.39 0.73 -1.30; O -2.11 -0.46 0.74; O 1.22 -1.81 -0.80; Hf 0.19 2.25 -1.70; O 2.47 0.41 1.35; Si -2.75 0.55 -0.45; Hf 2.93 -0.51 -0.30; O -0.64 2.99 0.57; O -1.50 -2.96 0.38; Si -2.41 -2.01 1.29; O -0.29 1.86 2.86; Hf 0.35 -3.43 0.16"}, "hops": [{"top_eV": 2.3, "top_is": "the highest point of a pull or a band, as no saddle converged", "neighbours_at_the_top_Å": "O 2.03, O 2.09, O 2.27, O 2.32", "next_site_eV": 1.42, "neighbours_there_Å": "O 2.07, O 2.13, O 2.18, O 2.19", "guest_moves_Å": 3.6, "film's_largest_move_Å": 1.3, "lesser_sites_passed": 2}, {"top_eV": 2.45, "neighbours_at_the_top_Å": "O 2.08, O 2.10, O 2.27, O 2.72", "next_site_eV": 1.23, "neighbours_there_Å": "O 1.96, O 2.09, O 2.09, O 2.15, O 2.65", "guest_moves_Å": 3.7, "film's_largest_move_Å": 0.9, "lesser_sites_passed": 5}, {"top_eV": 1.88, "top_is": "the highest point of a pull or a band, as no saddle converged", "neighbours_at_the_top_Å": "O 1.97, O 2.07, O 2.11, O 2.14", "next_site_eV": 0.75, "neighbours_there_Å": "O 1.99, O 2.00, O 2.02, O 2.13", "guest_moves_Å": 1.9, "film's_largest_move_Å": 0.8}, {"top_eV": 2.49, "neighbours_at_the_top_Å": "O 1.99, O 2.04, O 2.29, O 2.33", "next_site_eV": 1.19, "neighbours_there_Å": "O 2.03, O 2.04, O 2.06, O 2.30, O 2.68", "guest_moves_Å": 2.2, "film's_largest_move_Å": 0.6}, {"top_eV": 2.11, "neighbours_at_the_top_Å": "O 2.01, O 2.04, O 2.25, O 2.38, O 2.61", "next_site_eV": 0.35, "neighbours_there_Å": "O 2.00, O 2.04, O 2.10, O 2.16", "guest_moves_Å": 2.2, "film's_largest_move_Å": 0.6, "lesser_sites_passed": 1}, {"top_eV": 1.6, "neighbours_at_the_top_Å": "O 2.02, O 2.10, O 2.27, O 2.40, O 2.48", "next_site_eV": 0.88, "neighbours_there_Å": "O 2.00, O 2.03, O 2.06, O 2.25", "guest_moves_Å": 2.6, "film's_largest_move_Å": 0.4, "lesser_sites_passed": 1}], "film's_bonds_changed_at_the_end": {"made": {"Hf–O": 1}}, "lasting_change_in_the_film_eV": 0.0}}, "cell 3": {"search": "291 pulls and 15 bands met 150 sites and 28 converged saddles, in 10,643 force calls, of which the last 4,278 gained little or nothing.", "barrier_eV": {"r²SCAN": 2.12, "r²SCAN+rVV10": 2.07, "PBEsol": 1.78, "HSE06": 2.17, "DD-PBE0": 2.14}, "r²SCAN": {"lowest_site": {"film's_bonds_changed": {"broken": {"Hf–O": 1}, "made": {"Hf–O": 1}}, "neighbours_Å": "O 2.02, O 2.08, O 2.09, O 2.25", "guest's_Bader_charge_e": 1.33, "cell's_moment_μB": 3.0, "guest's_Hirshfeld_moment_μB": 2.56, "highest_filled_level": {"over_the_film's_valence_edge_eV": 1.67, "share_on_the_guest": 0.75}, "lowest_empty_level": {"over_the_film's_valence_edge_eV": 3.42, "share_on_the_guest": 0.69}, "film's_strain_energy_eV": 2.9, "atoms_within_3.6_Å_of_the_guest_xyz": "O -0.17 1.03 1.73; O -1.57 -1.24 0.57; O 0.42 -0.45 -2.00; O 2.12 0.59 -0.47; Si 2.07 -0.47 -1.76; Si 0.75 0.72 3.07; Hf -0.62 0.91 -3.27; Si -2.94 -1.08 1.49; O 2.56 -1.94 -1.36"}, "highest_top": {"distance_from_the_lowest_site_Å": 9.5, "film's_bonds_changed_since_then": {"broken": {"Hf–O": 3}, "made": {"Hf–O": 1}}, "neighbours_Å": "O 1.97, O 2.09, O 2.21, O 2.29, O 2.73", "guest's_Bader_charge_e": 1.35, "cell's_moment_μB": 3.0, "guest's_Hirshfeld_moment_μB": 2.47, "highest_filled_level": {"over_the_film's_valence_edge_eV": 1.77, "share_on_the_guest": 0.62}, "lowest_empty_level": {"over_the_film's_valence_edge_eV": 3.01, "share_on_the_guest": 0.61}, "film's_strain_energy_eV": 2.89, "atoms_within_3.6_Å_of_the_guest_xyz": "O -0.31 -1.30 -1.45; O -1.80 1.05 0.06; O 0.80 -1.85 0.91; O 1.04 2.00 0.41; O 1.36 0.46 2.33; O 2.51 -0.70 -1.08; O -1.22 0.60 2.66; Hf 1.44 -2.46 -0.93; Si -2.37 1.08 1.63; Si 2.25 1.56 1.53; Si 0.83 3.17 -0.77; Si 0.16 0.32 3.40; Hf -1.24 -0.89 -3.13; Hf 2.26 0.67 -2.58; O -1.92 1.00 -2.76; O 1.40 2.50 -2.15; O -0.71 3.31 -1.23"}, "hops": [{"top_eV": 1.17, "neighbours_at_the_top_Å": "O 2.02, O 2.09, O 2.18, O 2.62", "next_site_eV": 0.29, "neighbours_there_Å": "O 2.06, O 2.10, O 2.17, O 2.19", "guest_moves_Å": 1.9, "film's_largest_move_Å": 0.7}, {"top_eV": 1.11, "neighbours_at_the_top_Å": "O 2.02, O 2.05, O 2.33, O 2.54, O 2.60", "next_site_eV": 0.84, "neighbours_there_Å": "O 2.07, O 2.12, O 2.13, O 2.17", "guest_moves_Å": 1.4, "film's_largest_move_Å": 0.8}, {"top_eV": 1.78, "neighbours_at_the_top_Å": "O 1.89, O 2.09", "next_site_eV": 1.94, "neighbours_there_Å": "O 1.89, O 2.09, O 2.12, O 2.77", "guest_moves_Å": 1.6, "film's_largest_move_Å": 0.7, "lesser_sites_passed": 1}, {"top_eV": 1.77, "neighbours_at_the_top_Å": "O 1.87, O 2.08, O 2.68", "next_site_eV": 0.61, "neighbours_there_Å": "O 1.99, O 2.01, O 2.13, O 2.26", "guest_moves_Å": 1.9, "film's_largest_move_Å": 0.7}, {"top_eV": 1.57, "neighbours_at_the_top_Å": "O 1.94, O 2.15, O 2.49, O 2.63", "next_site_eV": 0.88, "neighbours_there_Å": "O 2.03, O 2.04, O 2.10, O 2.20", "guest_moves_Å": 2.9, "film's_largest_move_Å": 0.8, "lesser_sites_passed": 3}, {"top_eV": 2.12, "neighbours_at_the_top_Å": "O 1.97, O 2.09, O 2.21, O 2.29, O 2.73", "next_site_eV": 1.09, "neighbours_there_Å": "O 1.97, O 2.09, O 2.12, O 2.13", "guest_moves_Å": 1.5, "film's_largest_move_Å": 0.5, "lesser_sites_passed": 1}], "film's_bonds_changed_at_the_end": {"broken": {"Hf–O": 3}, "made": {"Hf–O": 1}}, "lasting_change_in_the_film_eV": 0.0}}}, "run_times": ["further relaxations at one charge, in r²SCAN at the searches' cutoff, in our DFT code, 3 runs (109 atoms): 232 to 342 s each on one H100.", "a stretch of the search for hops, in r²SCAN at the searches' cutoff, in our DFT code, 5 runs (109 atoms): 818 to 2,964 s each on one H100.", "searches for saddles and their ends with a learned potential, and not DFT, 4 runs (109 atoms): 609 to 630 s each on one shared H100.", "saddles from proposed paths, in r²SCAN at the searches' cutoff, in our DFT code, 2 runs (109 atoms): 603 to 796 s each on one H100.", "single points in r²SCAN, with the search for lower states, in our DFT code, 10 runs (108 to 109 atoms): 196 to 1,651 s each on 8 vCPUs (AMD EPYC 9755).", "single points in r²SCAN, then r²SCAN+rVV10, then PBEsol, with the search for lower states, in our DFT code, 7 runs (109 atoms): 293 to 757 s each on 8 vCPUs (AMD EPYC 9755).", "single points in HSE06, then DD-PBE0, with the search for lower states, in our DFT code, 7 runs (109 atoms): 34 to 68 s each on one H100.", "relaxations of the film with the guest taken out, in r²SCAN at the searches' cutoff, in our DFT code, 3 runs (108 atoms): 417 to 482 s each on 4 vCPUs (AMD EPYC 9755).", "bands that could complete a lower chain, in r²SCAN at the searches' cutoff, in our DFT code, 2 runs (109 atoms): 109 to 147 s each on one H100."]}